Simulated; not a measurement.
{"formula": "CsTmCdTe3", "space_group": "Cmcm", "property": "lattice thermal conductivity", "of": {"temperature_K": 300}, "method": {"name": "the phonons' Boltzmann equation with three-phonon, four-phonon and isotope scattering, and wave-like tunnelling between branches, on forces from r²SCAN+rVV10", "program": "Our DFT code, phono3py 4.13 and FourPhonon 1.3, with our own scripts for the force constants", "known_error": "In our test of r²SCAN near 300 K on 44 crystals that are bonded in three dimensions, it lay typically 13% above single crystals' measured values and 50% above polycrystals', and one in ten was off by a factor of 2."}, "notes": ["The conductivity is a mean over directions, for the perfect lattice as it is at 0 K, whether or not that survives to this temperature.", "The force constants were fitted to the forces in 118 randomly displaced supercells, with Born charges found by perturbation theory in our DFT code with r²SCAN.", "The strongest bonds set the cubic forces' share, which says little of a loosely held atom.", "The carriers' medians are weighted by the heat that each mode carries, and that of the free path needn't be the product of the other two. These medians follow whichever modes still carry the heat, so more scattering can raise them.", "The carriers' speed along a direction is only its part that way, and the figures that name no direction are of the mean.", "Branches are counted from the lowest at each wavevector.", "The phonons' mesh has 750 wavevectors, and a listed mode's share of the heat is that of all its equivalent wavevectors together. The modes nearest Γ also stand for the longer waves that the mesh misses, so their shares, and those of the lowest frequencies, depend on the mesh.", "Tunnelling between branches is in the conductivity, and is left out of the shares of the heat and of the medians.", "The 4f levels of Tm, which scatter phonons and hold heat in a real crystal, are left out.", "An element's sites are numbered in the order in which the structure lists them.", "Wavevectors q are in the reciprocal axes of the conventional cell. After ≡ comes the shortest equivalent one.", "Our tests of these vibrations against measurement had no crystal with a partly filled 4f shell in the core.", "The values leave out spin–orbit coupling.", "The remaining notes are on the crystal's structure and ground state.", "Tm is calculated as trivalent, with its 4f electrons held in the core, so their moment and levels are left out. Its PAW file is pslibrary's, regenerated with an added f projector that was set by agreement with VASP.", "Tm's empty 4f level may really lie below the conduction band, and narrow the gap.", "The gap in r²SCAN+rVV10 is typically 20 to 30% too narrow, by our tests.", "With spin–orbit coupling a gap in r²SCAN+rVV10 is usually too narrow, so it needn't be nearer the real one than the gap without.", "The ground state's values with spin–orbit coupling are our DFT code's without it, plus the changes that VASP finds in r²SCAN, since our DFT code can't add it with our PAW files that hold 4f electrons in the core."], "caution": "The crystal's structure or ground state is in some doubt; see the notes after the results.", "structure": {"cell": {"a": 4.453, "b": 16.736, "c": 11.683}, "sites": [["Cs", "4c", 0, 0.2509, 0.25], ["Tm", "4a", 0, 0, 0], ["Cd", "4c", 0, 0.5418, 0.25], ["Te", "4c", 0, 0.9363, 0.25], ["Te", "8f", 0, 0.3766, 0.5427]], "relaxed_in": "r²SCAN+rVV10", "starting_structure": "a measured one from the Crystallography Open Database"}, "values": {"conductivity_W_per_m_K": 1.1, "conductivity_by_axis_W_per_m_K": {"a": 1.6, "b": 0.47, "c": 1.2}, "isotopically_pure_conductivity_W_per_m_K": 1.1, "conductivity_in_100_nm_grains_W_per_m_K": 0.88, "conductivity_by_axis_within_one_100_nm_grain_W_per_m_K": {"a": 1.3, "b": 0.38, "c": 0.98}, "frequency_below_which_heat_is_carried_in_100_nm_grains_cm-1": {"50%": 34, "90%": 88}, "percent_of_heat_by_the_lowest_three_branches_in_100_nm_grains": 49, "lattice_thermal_diffusivity_mm2_per_s": 0.99, "isochoric_heat_capacity_MJ_per_m3_K": 1.12, "heat_carriers": {"median_free_path_nm": 16, "median_speed_km_per_s": 1.3, "median_lifetime_ps": 12, "percent_of_heat_capacity_that_carries_half_the_heat": 2.4}, "heat_carriers_along_the_best_direction": {"median_speed_km_per_s": 1.1, "median_lifetime_ps": 12, "percent_of_heat_capacity_that_carries_half_the_heat": 1.7}, "heat_carriers_along_the_worst_direction": {"median_speed_km_per_s": 0.71, "median_lifetime_ps": 14, "percent_of_heat_capacity_that_carries_half_the_heat": 0.77}, "frequency_below_which_heat_is_carried_cm-1": {"50%": 31, "90%": 77}, "percent_of_heat_by_frequency_cm-1": {"0 to 20": 26, "20 to 40": 41, "40 to 60": 17, "60 to 80": 7, "80 to 100": 2, "100 to 120": 3, "over 120": 4}, "percent_of_heat_by_branch": {"1": 16, "2": 19, "3": 22, "4": 7, "5": 8, "6": 2, "7 to 36": 26}, "modes_that_carry_the_most_heat": [{"branch": 3, "at": "q = (1/15, 0, 0)", "equivalent_wavevectors": 2, "frequency_cm-1": 15, "speed_km_per_s": 2.9, "lifetime_ps": 100, "percent_of_heat": 3.9}, {"branch": 3, "at": "q = (1/15, 1/5, 1/5)", "equivalent_wavevectors": 8, "frequency_cm-1": 24, "speed_km_per_s": 2.7, "lifetime_ps": 17, "percent_of_heat": 1.8}, {"branch": 3, "at": "q = (1/15, 0, 1/5)", "equivalent_wavevectors": 4, "frequency_cm-1": 23, "speed_km_per_s": 2.8, "lifetime_ps": 24, "percent_of_heat": 1.6}, {"branch": 2, "at": "q = (0, 0, 1/5)", "equivalent_wavevectors": 2, "frequency_cm-1": 10, "speed_km_per_s": 1.7, "lifetime_ps": 92, "percent_of_heat": 1.4}, {"branch": 3, "at": "q = (0, 1/5, 1/5)", "equivalent_wavevectors": 4, "frequency_cm-1": 20, "speed_km_per_s": 2.9, "lifetime_ps": 19, "percent_of_heat": 1.4}, {"branch": 3, "at": "q = (0, 0, 1/5)", "equivalent_wavevectors": 2, "frequency_cm-1": 18, "speed_km_per_s": 3.0, "lifetime_ps": 26, "percent_of_heat": 1.3}, {"branch": 3, "at": "q = (1/15, 1/5, 0)", "equivalent_wavevectors": 4, "frequency_cm-1": 17, "speed_km_per_s": 2.7, "lifetime_ps": 23, "percent_of_heat": 1.3}, {"branch": 2, "at": "q = (1/15, 0, 0)", "equivalent_wavevectors": 2, "frequency_cm-1": 9, "speed_km_per_s": 1.7, "lifetime_ps": 89, "percent_of_heat": 1.2}], "heat_capacity_weighted_anharmonic_linewidth_percent_of_frequency": 2.0, "cubic_forces_at_classical_thermal_displacements_percent_of_harmonic": 22, "four_phonon_percent_of_heat_carrying_phonons_scattering": 13, "tunnelling_percent_of_conductivity": 7}, "ground_state": {"method": "r²SCAN+rVV10", "program": "our DFT code", "energy_above_hull_meV_per_atom": 0, "magnetic_order_without_4f_moments": "none"}, "notes_on_the_results": {"notes": ["The conductivity would be 15% higher without four-phonon scattering, and 1% lower in the relaxation-time approximation.", "Our own correction for the longest sound waves, which phono3py's mesh samples poorly, gives 8% of the conductivity.", "The grains' walls are taken to scatter every phonon. The conductivity in grains includes 0.07 W/(m K) of tunnelling, which was calculated again with the walls' scattering added to the modes' widths. The values by axis within one grain include tunnelling.", "Tunnelling isn't calculated again for the mean values without four-phonon scattering and with one isotope of each element, but is held at 0.07 W/(m K).", "By the fitted force constants, the lowest optical mode at Γ is 31 cm⁻¹, with 41% of its kinetic energy on Te (32% on Te2), 32% on Tm and 26% on Cs; and the lowest mode of the waves that double the cell, at the zone-boundary point q = (1, 0, 0) ≡ (0, 1, 0), is 18 cm⁻¹, moving the atoms mostly along c, with 52% of its kinetic energy on Te (28% on Te2 and 24% on Te1), 32% on Tm and 15% on Cd. Under 40 cm⁻¹ the fit can be off by tens of cm⁻¹, and can hide a weak instability. A mode can be low because its atoms are heavy, so these shares needn't show which atom is held most loosely.", "A separate calculation of its harmonic spectrum, by frozen waves, found no imaginary mode at its own wavevectors.", "The remaining notes are on the crystal's structure and ground state.", "The ground state's band edges weren't searched for again with spin–orbit coupling, so its gap with that may be too wide."]}, "run_times": {"this_property": ["Drawing of randomly displaced supercells: 2 s on 4 vCPUs (Intel Xeon).", "Our DFT code, r²SCAN+rVV10 single point, 122 runs: from 14 s (36 atoms, 8 k-points) to 57 s (60 atoms, 12 k-points) on 16 vCPUs, summing to 47 min.", "Our DFT code, r²SCAN DFPT permittivity and Born charges with their ground state (12 atoms, 48 k-points, 256-point k-mesh for the field's response in a reduced basis): 3.6 min on 16 vCPUs (AMD EPYC).", "phono3py and FourPhonon, phonon Boltzmann transport with three-phonon scattering and randomly sampled four-phonon processes, after a fit of force constants to given forces (12 atoms, 750 three-phonon q-points): 4.9 min on 16 vCPUs (Intel Xeon).", "Together these used 15 vCPU-hours."]}}